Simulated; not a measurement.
{"formula": "ZnZrO3", "space_group": "R-3c", "property": "vacancy", "of": {"defect": "Zr vacancy", "charge": 0}, "method": {"name": "r²SCAN supercell, relaxed in a fixed cell", "program": "dft", "known_error": "In 25 pure metals the vacancy's energy was 0.3 eV from the measured one on average and up to 1.1 eV off, and five vacancies other than O's in compounds with a gap were 0.2 to 1.1 eV too low; no alloy or metallic compound was checked, and of magnetic compounds only two oxides, whose O vacancies were 0.3 and 0.9 eV too high."}, "notes": ["Only the neutral defect was calculated, though in a crystal with a gap a charged one may cost less.", "The remaining notes are on the crystal's structure and ground state.", "The gap in r²SCAN is typically 20 to 30% too narrow, by our tests."], "caution": "Some of these results are doubtful; see the notes after them.", "structure": {"cell": {"a": 5.346, "c": 14.573}, "sites": [["Zn", "6a", 0, 0, 0.25], ["Zr", "6b", 0, 0, 0], ["O", "18e", 0.3575, 0, 0.25]], "relaxed_in": "r²SCAN", "starting_structure": "a guess, made by putting other elements into a known structure and scaling its cell"}, "values": {"formation_energy_with_its_atom_put_in_its_element_eV": null, "element_as": null, "change_of_net_moment_muB": null}, "ground_state": {"method": "r²SCAN", "program": "dft", "energy_above_hull_meV_per_atom": 98, "magnetic_order": "none"}, "notes_on_the_results": {"notes": ["Those differ slightly, which adds to the error of any difference between the runs, and can by itself fail a check.", "Its energy isn't settled. Of the 35 atoms over 5.0 Å away, it moves 7 by more than the 0.5 Å that is allowed. The largest such move is Zn's 0.81 Å, so the supercell may be too small for it, or the crystal unstable. The crystal itself has a lower form, into which the defect lets it relax. With the atom put back, the supercell of 80 atoms relaxes to 12 meV per atom under the crystal, or 0.98 eV in all. There Zn has moved furthest, by 0.60 Å, and to within 0.1 Å the space group is P2_1/c. In a supercell of 80 atoms that repeats every 10.7 Å, the calculation gave 15.51 eV for the vacancy, against ω-Zr (space group P6/mmm, lower in r²SCAN than its usual form). The vacancy is set against the supercell relaxed without it, which lies 0.98 eV under the undistorted crystal. The cell's net moment changed by 2.00 μB. A lone vacancy's energy in this crystal may be very different, so nothing here counts as a value. A learned potential (PET-OMat) finds the crystal itself ready to distort, as DFT does, so DFT started from the undistorted crystal. There was no general search for other minima, and one may be lower. Five further starting structures for DFT had a new bond or two between the vacancy's anions, or one anion moved into the empty site. One of the first kind gave the lowest form. Its lead over the other forms may include the crystal's own gain."]}, "run_times": {"this_property": ["The learned potential PET-OMat, relaxations of a supercell with a vacancy (79 atoms, 1 defect position): 73 s on 16 vCPUs (AMD EPYC).", "r²SCAN relaxation in a fixed cell, 9 runs (9 k-points): from 32 s (79 atoms, 14 steps) to 2.1 min (79 atoms, 16 steps) on 16 vCPUs (AMD EPYC), summing to 12 min.", "r²SCAN single point, 16 runs: from 18 s (79 atoms, 9 k-points, spin-polarised) to 65 s (79 atoms, 16 k-points, spin-polarised) on 16 vCPUs (AMD EPYC), summing to 10 min.", "r²SCAN single point, 2 runs (10 atoms): 7 s (72 k-points) and 7 s (128 k-points) on 4 vCPUs (AMD EPYC).", "r²SCAN single point (79 atoms, 9 k-points, spin-polarised): 3.0 min on 16 vCPUs (AMD EPYC).", "Together these used 7.2 vCPU-hours.", "Its runs, timed or not, include those on the perfect crystal, but not any shared ones behind its element's energy."]}}